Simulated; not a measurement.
{"formula": "NaCaNpBr6", "space_group": "P-31c", "property": "band gap", "method": {"name": "HSE06, without phonons or spin–orbit coupling", "program": "dft", "known_error": "We have no test on such magnets, and in our tests on four magnetic dioxides of actinides HSE06 missed the measured gap by 0.3 eV on average."}, "notes": ["The least direct gap is taken within one spin.", "Spin–orbit coupling, which is left out, splits a partly filled f shell, and may change this gap markedly.", "The remaining notes are on the crystal's structure and ground state.", "A partly filled 5f shell has several states in r²SCAN, and a calculation can end in one that is up to 0.1 eV per atom above the lowest, with another gap and another ranking of the magnetic orders.", "The ground state's moments on neptunium are the spins alone, without the orbital moments that spin–orbit coupling brings. The real moments on neptunium, and their order, may be quite different, or they may vanish.", "r²SCAN puts the filled 5f levels of neptunium too high and the empty ones too low, so the real gap may be much wider than r²SCAN's, as it was by 1.5 to 2 eV in our tests of three dioxides.", "r²SCAN+rVV10 can choose the wrong magnetic order, or give one to a crystal that really has none."], "caution": "Some of these results are doubtful; see the notes after them.", "structure": {"cell": {"a": 7.34, "c": 12.711}, "sites": [["Na", "2b", 0, 0, 0], ["Ca", "2c", "1/3", "2/3", 0.25], ["Np", "2d", "2/3", "1/3", 0.25], ["Br", "12i", -0.0024, 0.342, 0.625]], "relaxed_in": "r²SCAN+rVV10", "starting_structure": "a calculated one from the Alexandria database"}, "values": {"band_gap_eV": 3.71, "gap_type": "indirect", "valence_top_at": "Γ", "conduction_bottom_at": "M", "least_direct_gap_eV": 3.76, "least_direct_gap_at": "M", "band_gap_with_spin_orbit_eV": null}, "ground_state": {"method": "r²SCAN+rVV10", "program": "dft", "energy_above_hull_meV_per_atom": 46, "band_gap_eV": 1.96, "band_gap_with_spin_orbit_eV": 1.83, "magnetic_order": "ferromagnetic", "kind_of_order_is_decided_in_this_method": false}, "notes_on_the_results": {"notes": ["Both edges belong to the majority spin.", "HSE06's state is the lower of two that were found with the d or f orbitals filled differently, by 106 meV per atom.", "HSE06 with spin–orbit coupling isn't set up here for magnets. The change that the coupling makes in r²SCAN+rVV10 would leave a gap of 3.58 eV, but what it does to this partly filled shell there needn't hold in HSE06.", "The remaining notes are on the crystal's structure and ground state.", "The magnetic order is undecided, since the lowest states are too close to rank with confidence. The spins lie 7.3 Å or more apart and hardly couple, so they would be paramagnetic at all but the lowest temperatures."]}, "run_times": {"this_property": ["HSE06 single point with band energies (18 atoms, 18 k-points, bands at 2 k-points, spin-polarised): 5.8 min on 16 vCPUs (Intel Xeon).", "HSE06 single point with band energies (18 atoms, 18 k-points, bands at 2 k-points, spin-polarised): 3.6 min on 32 vCPUs (Intel Xeon).", "PBEsol+U single point, 3 runs (18 atoms, 2×2×2 k-mesh, spin-polarised): 26 s to 2.2 min each on 4 vCPUs (Intel Xeon), summing to 3.3 min.", "PBEsol+U search for the lowest filling of the orbitals (18 atoms, 2×2×2 k-mesh, spin-polarised, light settings): 96 s on 4 vCPUs (Intel Xeon).", "Together these used 3.8 vCPU-hours."]}}